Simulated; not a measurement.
{"formula": "LiSb3O4I2", "space_group": "Amm2", "property": "effective masses", "method": {"name": "r²SCAN without spin–orbit coupling or phonons, as the bare bands' conductivity masses, averaged over each edge's carriers at 300 K", "program": "The DFT code and BoltzTraP2 26.3.1", "known_error": "In our tests against HSE06 with spin–orbit coupling, r²SCAN's mean masses were 8% off for the electrons of 12 semiconductors and 13% off for the holes of nine, which were mostly too light."}, "notes": ["A carrier's mass is the harmonic mean over directions.", "The distance to the next band is the least at one k-point, among the states within 0.1 eV of the edge.", "Spin–orbit coupling on its heavy atoms can change the masses markedly.", "Values are capped at 50 mₑ. A heavier mass is only rough, and the interpolation's noise can make it far too light.", "Coordinates of k are in the reciprocal axes of the conventional cell.", "The remaining notes are on the crystal's structure and ground state.", "The gap in r²SCAN is typically 20 to 30% too narrow, by our tests.", "With spin–orbit coupling a gap in r²SCAN is usually too narrow, so it needn't be nearer the real one than the gap without."], "values": {"electron_mass_mₑ": 0.53, "electron_masses_by_direction_mₑ": {"along b": 0.44, "along a": 0.5, "along c": 0.72}, "electron_density_of_states_mass_mₑ": 0.7, "effective_density_of_conduction_states_at_300_K_per_cm3": 1.5e+19, "conduction_bottom_at": "near k = (0.04, 0, 1)", "distance_to_the_next_conduction_band_eV": 0.03, "hole_mass_mₑ": 0.83, "hole_masses_by_direction_mₑ": {"along b": 0.47, "along a": 0.68, "along c": "over 50"}, "hole_density_of_states_mass_mₑ": 2.3, "effective_density_of_valence_states_at_300_K_per_cm3": 8.6e+19, "valence_top_at": "zone-boundary point k = (0.5, 0.5, 0.5)", "distance_to_the_next_valence_band_eV": 0.08}, "structure": {"cell": {"a": 5.427, "b": 5.447, "c": 13.203}, "sites": [["Li", "2a", 0, 0, 0], ["Sb", "2a", 0, 0, 0.3638], ["Sb", "2b", 0.5, 0, 0.5259], ["Sb", "2b", 0.5, 0, 0.8654], ["O", "8f", 0.2572, 0.2416, 0.4445], ["I", "2a", 0, 0, 0.7069], ["I", "2b", 0.5, 0, 0.1923]], "relaxed_in": "r²SCAN", "starting_structure": "a calculated one, made by putting other elements into a structure from the Materials Project or the Crystallography Open Database and relaxing it with the learned potential PET-OMat"}, "ground_state": {"method": "r²SCAN", "program": "dft", "energy_above_hull_meV_per_atom": 62, "magnetic_order": "none"}, "notes_on_the_results": {"notes": ["Holes, whose edge lies at the zone-boundary point k = (0.5, 0.5, 0.5): 0.47 mₑ along b, 0.68 along a and 150 along c, with a harmonic mean of 0.83. Their density-of-states mass, with all bands and valleys, is 2.27 mₑ. At the edge's own wavevector, the next band lies 0.12 eV lower. Among the states within 0.1 eV of the edge, that vertical distance falls to about 0.08 eV."]}, "run_times": {"this_property": ["r²SCAN single point with band energies, 2 runs (10 atoms, 75 k-points): 14 s (bands at 1 k-point) and 23 s (bands at 58 k-points) on 4 vCPUs (Intel Xeon).", "r²SCAN single point with band energies, 5 runs (10 atoms, 75 k-points): from 9 s (bands at 280 k-points) to 16 s (bands at 320 k-points) on 16 vCPUs, summing to 66 s.", "BoltzTraP2, band interpolation and Boltzmann transport (10 atoms, 5 bands, 789 irreducible k-points): 33 s on 4 vCPUs (AMD EPYC).", "Together these used 22 vCPU-minutes."]}}